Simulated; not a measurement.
{"formula": "Y2ZnO4", "space_group": "C2/m", "property": "Seebeck coefficient against doping and temperature", "of": {"carriers": "electrons"}, "method": {"name": "Boltzmann equation at a constant relaxation time, on HSE06's bands with spin–orbit coupling, as our own script fitted them to its levels and r²SCAN's", "program": "The DFT code and BoltzTraP2 26.3.1", "known_error": "In our only tests with gaps over 1 eV in r²SCAN, on three oxides and TiCoSb, whose gaps reach 2.2 eV, it fell short of all 14 measured coefficients, typically by a third. Our checks add no k-points between the lines that a note describes, so a value can occasionally be off by several times what they show, above all where many bands cross near an edge, as in a supercell."}, "notes": ["Each mass is that of one parabolic band with as many electrons and the same conductivity or Seebeck coefficient.", "The values without an axis are for grains of all orientations side by side. In so low a symmetry the axes are the conductivity's principal ones, which are found anew at each doping and temperature.", "While one sign of carrier conducts, the coefficient depends on how the relaxation time changes with energy, and not on its length. The second set of values has scattering in proportion to the density of states, which in doped crystals missed measurements by more, nearly always falling short, and sometimes had the wrong sign.", "The highest power factor is sought among the dopings of 10¹⁷ to 10²¹ per cm³ that give the coefficient the carriers' own sign, and leave the Fermi level within 0.5 eV of the gap.", "Doping only moves the Fermi level in the static crystal's bands, which is crude at 10²¹ per cm³. Phonon drag and polarons are left out, and whether the crystal can be so doped or so heated isn't calculated.", "The remaining notes are on the crystal's structure and ground state.", "The gap in r²SCAN is typically 20 to 30% too narrow, by our tests."], "caution": "Some of these results are doubtful; see the notes after them.", "structure": {"cell": {"a": 13.357, "b": 3.541, "c": 9.724, "beta": 121.08}, "sites": [["Y", "4i", 0.1132, 0, 0.4517], ["Y", "4i", 0.3433, 0, 0.1874], ["Zn", "4i", 0.349, 0, 0.7898], ["O", "4i", 0.0809, 0, 0.6544], ["O", "4i", 0.2548, 0, 0.3677], ["O", "4i", 0.298, 0, 0.9326], ["O", "4i", 0.4546, 0, 0.7211]], "relaxed_in": "r²SCAN", "starting_structure": "a guess, made by putting other elements into another crystal's structure, and relaxing or resizing it with learned potentials"}, "values": {"net_doping_per_cm3": [1e+18, 1e+19, 1e+20, 1e+21], "seebeck_coefficient_microvolt_per_K": {"300 K": [-416, -225, -75, null], "600 K": [-507, -311, -134, null], "900 K": [-560, -363, -177, null]}, "seebeck_coefficient_with_scattering_by_density_of_states_microvolt_per_K": {"300 K": [-370, -182, -47, null], "600 K": [-457, -262, -92, null], "900 K": [-507, -310, -128, null]}, "seebeck_coefficient_by_axis_microvolt_per_K": {"best conducting": {"300 K": [-416, -225, -74, null], "600 K": [-506, -310, -133, null], "900 K": [-558, -361, -180, null]}, "second": {"300 K": [-416, -225, -75, null], "600 K": [-508, -312, -135, null], "900 K": [-563, -366, -174, null]}, "third": {"300 K": [-417, -225, -75, null], "600 K": [-508, -312, -135, null], "900 K": [-561, -364, -177, null]}}, "conductivity_over_relaxation_time_1e18_per_ohm_m_s": {"300 K": [0.05, 0.5, 4.7, null], "600 K": [0.048, 0.47, 4.5, null], "900 K": [0.045, 0.45, 4.3, null]}, "conductivity_over_relaxation_time_by_axis_1e18_per_ohm_m_s": {"best conducting": {"300 K": [0.052, 0.52, 4.9, null], "600 K": [0.05, 0.5, 4.7, null], "900 K": [0.047, 0.47, 4.5, null]}, "second": {"300 K": [0.051, 0.51, 4.8, null], "600 K": [0.049, 0.49, 4.7, null], "900 K": [0.047, 0.46, 4.4, null]}, "third": {"300 K": [0.046, 0.46, 4.4, null], "600 K": [0.044, 0.44, 4.2, null], "900 K": [0.042, 0.42, 4.0, null]}}, "fermi_level_above_the_conduction_band_bottom_eV": {"300 K": [-0.06, 0.01, 0.13, null], "600 K": [-0.18, -0.05, 0.12, null], "900 K": [-0.31, -0.13, 0.09, null]}, "conductivity_mass_in_electron_masses": {"300 K": [0.56, 0.57, 0.6, null], "600 K": [0.59, 0.59, 0.62, null], "900 K": [0.62, 0.63, 0.65, null]}, "seebeck_mass_in_electron_masses": {"300 K": [0.55, 0.55, 0.56, null], "600 K": [0.56, 0.56, 0.56, null], "900 K": [0.56, 0.56, 0.56, null]}, "highest_power_factor_over_relaxation_time_1e10_W_per_m_K2_s": {"300 K": 3.0, "600 K": 8.2, "900 K": 14}, "doping_at_that_power_factor_per_cm3": {"300 K": 3e+19, "600 K": 9e+19, "900 K": 2e+20}, "seebeck_coefficient_at_that_power_factor_microvolt_per_K": {"300 K": -135, "600 K": -139, "900 K": -147}, "gap_of_these_bands_eV": 4.63}, "ground_state": {"method": "r²SCAN", "program": "dft", "energy_above_hull_meV_per_atom": 63, "magnetic_order": "none"}, "notes_on_the_results": {"notes": ["The bands are r²SCAN's, corrected by a fit to HSE06's own levels at 42 k-points. Near the edges the fit misses a point that is left out of it by about 3 meV, on average.", "The bands have a gap of 4.63 eV, against a gap of 3.53 eV in r²SCAN with spin–orbit coupling.", "Within 0.3 eV of their bottom, the conduction bands have minima at Γ (one valley).", "The sums count the calculated bands' states within 1.2 eV of the band edges, with BoltzTraP2's limit on the Fermi function's argument (fd._FD_XMAX) set to 60. For the second set, our script finds the mean squared velocity at each energy in bins of 0.005 meV, on up to eight randomly shifted k-meshes.", "BoltzTraP2 interpolated the bands from 1,450 k-points that symmetry leaves distinct, and misses further points near the edges by about 1 meV. The crystal's lattice planes lie up to 8.3 Å apart, so each k-point near a band edge was put on a line of 16 across the zone, at right angles to those planes. As a check, the sums were repeated with lines of half as many, and with a Fourier series that is smoother from one line to the next, each time with other random shifts. That changes the given tables of Seebeck coefficients and conductivities by 1% or less, with a coefficient's size taken as at least 86 μV/K and at most 500.", "A null Seebeck coefficient at one doping is where the Fermi level would lie over 0.5 eV beyond the gap, which wasn't calculated."]}, "run_times": {"this_property": ["r²SCAN+SOC single point with band energies, 4 runs (14 atoms, 54 k-points): from 10 s (bands at 5 k-points) to 22 s (bands at 64 k-points) on 16 vCPUs (AMD EPYC), summing to 68 s.", "Gaussian-process model of a hybrid's correction to the bands, 3 runs: 1 to 2 s each on 4 vCPUs (AMD EPYC), summing to 4 s.", "HSE06+SOC single point with band energies, 2 runs (14 atoms, 24 k-points, light settings): 78 s (bands at 12 k-points) and 1.8 min (bands at 18 k-points) on 16 vCPUs (AMD EPYC).", "r²SCAN+SOC single point with band energies, 11 runs (14 atoms, 54 k-points): from 35 s to 77 s (both of those: bands at 122 k-points) on 16 vCPUs (Intel Xeon), summing to 8.9 min.", "BoltzTraP2, band interpolation and Boltzmann transport, 3 runs (14 atoms, 10 bands): from 19 s to 21 s (both of those: 1,450 irreducible k-points) on 4 vCPUs (AMD EPYC), summing to 60 s.", "BoltzTraP2, band interpolation and search for valleys (14 atoms, 10 bands, 111 irreducible k-points): 3 s on 4 vCPUs (AMD EPYC).", "Together these used 3.6 vCPU-hours."]}}